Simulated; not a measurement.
{"formula": "WMo2", "space_group": "Cmcm", "property": "plasma frequency and Fermi velocity", "method": {"name": "r²SCAN", "program": "The DFT code and BoltzTraP2 26.3.1", "known_error": "In our tests on 28 metals, its plasma frequencies missed the measured ones by 13% in the median and were mostly too high, most of all in the magnets Fe and FeSn, at 1.7 and 2.6 times the measured."}, "notes": ["BoltzTraP2 interpolated the bands from 6688 irreducible k-points. The sums over the Fermi surface are at 300 K, without spin–orbit coupling. The plasma frequency is Drude's, unscreened. All electrons are taken to have one mean free path λ, which isn't calculated. Correlations that make electrons heavier are left out."], "structure": {"cell": {"a": 3.157, "b": 13.389, "c": 4.465}, "sites": [["W", "4c", 0, 0.0834, 0.25], ["Mo", "4c", 0, 0.4167, 0.25], ["Mo", "4c", 0, 0.7498, 0.25]], "relaxed_in": "r²SCAN", "starting_structure": "a calculated one from the Alexandria database"}, "values": {"plasma_frequency_eV": 7.55, "rms_fermi_velocity_1e5_m_per_s": 8.37, "resistivity_times_mean_free_path_1e-16_ohm_m2": 7.66, "lowest_plasma_frequency_eV": 7.46, "highest_plasma_frequency_eV": 7.69, "resistivity_times_mean_free_path_along_best_axis_1e-16_ohm_m2": 7.3, "resistivity_times_mean_free_path_along_worst_axis_1e-16_ohm_m2": 8.22}, "ground_state": {"method": "r²SCAN", "program": "dft", "energy_above_hull_meV_per_atom": 7, "magnetic_order": "none"}, "notes_on_the_results": {"notes": ["The plasma frequency is 7.69 eV along a, 7.50 along c and 7.46 along b, with a root mean square of 7.55. On their own k-mesh, these sums have 0.49 states per eV and atom at the Fermi level.", "The resistivity times λ is 7.30 × 10⁻¹⁶ Ω m² along a, 7.52 along c and 8.22 along b, with a harmonic mean of 7.66."]}, "run_times": {"this_property": ["r²SCAN single point with band energies, 5 runs (6 atoms, 450 k-points): from 11 s (bands at 156 k-points) to 30 s (bands at 320 k-points) on 4 vCPUs, summing to 81 s.", "r²SCAN single point with band energies, 9 runs (6 atoms, 450 k-points): from 4 s (bands at 375 k-points) to 30 s (bands at 1,265 k-points) on 16 vCPUs, summing to 1.7 min.", "BoltzTraP2, band interpolation and Boltzmann transport, 4 runs (6 atoms): from 19 s (10 bands, 156 irreducible k-points) to 53 s (11 bands, 2,529 irreducible k-points) on 4 vCPUs (AMD EPYC), summing to 2.0 min.", "BoltzTraP2, band interpolation and Boltzmann transport (6 atoms, 11 bands, 6,688 irreducible k-points): 3.1 min on 32 vCPUs (AMD EPYC).", "Together these used 2.3 vCPU-hours."]}}